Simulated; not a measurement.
{"formula": "Cu2SiS3", "space_group": "Cc", "property": "Pockels effect", "method": {"name": "r²SCAN perturbation theory for χ⁽²⁾, the Raman tensors, the Born charges and the vibrations at Γ, in a clamped cell at 0 K and at low optical frequency", "program": "The DFT code, with our own scripts for combining those by Veithen, Gonze and Ghosez's formula", "known_error": "In our tests on ten bulk crystals with gaps over 1.5 eV in r²SCAN, a main entry was typically 16% from the measured one and 0.6 to 1.3 times it, but three or four times off against films of AlN and GaN, and other entries were rougher."}, "notes": ["r is in Voigt's notation, with x along a, y along b and z normal to both. Symmetry gives the entries that aren't listed, and all change sign in the inverted crystal.", "Each largest value is over all polarisations of the light and directions of the field. The field's sense, which isn't given, is the one that makes r positive, and its parts' signs follow that.", "A field E changes the refractive index n by −n³rE/2.", "Copper's filled 3d levels lie too high in r²SCAN, which often makes the gap far too narrow, so the electrons' response may be several times too large.", "The electrons' and the ions' parts are given for the six largest entries only.", "The remaining notes are on the crystal's structure and ground state.", "A crystal with this formula and space group has been made, but this one began from another, predicted structure, and needn't have the same arrangement of atoms.", "r²SCAN puts Cu's and Ag's filled d levels too high, so such a compound's gap is typically 0.6 to 1.1 eV too narrow, and can close."], "caution": "The crystal's structure or ground state is in some doubt; see the notes after the results.", "structure": {"cell": {"a": 6.308, "b": 11.103, "c": 6.289, "beta": 71.7}, "sites": [["Cu", "4a", -0.0003, 0.0874, -0.0027], ["Cu", "4a", 0, 0.2549, 0.5], ["Si", "4a", 0.0215, 0.4152, 0.9771], ["S", "4a", 0.3716, 0.4158, 0.8803], ["S", "4a", 0.3868, 0.0757, 0.8526], ["S", "4a", 0.3821, 0.2387, 0.3797]], "relaxed_in": "r²SCAN", "starting_structure": "a calculated one from the Open Quantum Materials Database"}, "values": {"largest_r_pm_per_V": 3.08, "largest_n3r_pm_per_V": 69.2, "largest_n3r_over_the_permittivity_along_the_field_pm_per_V": 7.15, "of_the_largest_r": {"light_polarised": "at θ = 58° from z and φ = 63° from x", "field": "at θ = 68° from z and φ = 59° from x", "electrons_part_pm_per_V": 2.09, "ions_part_pm_per_V": 0.99, "clamped_permittivity_along_the_field": 9.72, "vibrations_that_give_most": [{"frequency_cm-1": 277, "part_pm_per_V": 0.26, "kinetic_energy": "84% on S"}, {"frequency_cm-1": 286, "part_pm_per_V": 0.22, "kinetic_energy": "92% on S"}]}, "r_pm_per_V": {"r21": 1.83, "r62": 1.78, "r42": 1.75, "r11": -1.53, "r23": 1.3, "r31": 0.99, "r51": 0.98, "r13": 0.81, "r33": 0.65, "r53": 0.3}, "electrons_parts_pm_per_V": {"r21": 1.01, "r62": 1.02, "r42": 1.12, "r11": -0.89, "r23": 1.17, "r31": 0.54}, "ions_parts_pm_per_V": {"r21": 0.82, "r62": 0.76, "r42": 0.62, "r11": -0.65, "r23": 0.14, "r31": 0.45}, "refractive_indices_for_light_polarised": {"at θ = 76° from z and φ = 180° from x": 2.77, "along b": 2.806, "at θ = 14° from z and φ = 0° from x": 2.85}}, "ground_state": {"method": "r²SCAN", "program": "dft", "energy_above_hull_meV_per_atom": 6, "magnetic_order": "none"}, "notes_on_the_results": {"notes": ["The electrons' response keeps r²SCAN's own gap, which is about 1.6 eV on its k-mesh, though a mesh can miss the band edges. The cell is clamped, as above its acoustic resonances, so the part that a piezoelectric strain adds is left out.", "The product n³r is largest for about the same light and field as r.", "The ratio of n³r to the clamped permittivity along the field is largest for about the same light and field as r.", "The remaining notes are on the crystal's structure and ground state.", "The crystal's relaxation moved far from the starting structure."]}, "run_times": {"this_property": ["r²SCAN DFPT Raman tensors and χ⁽²⁾ with their ground state (12 atoms, 4×4×4 k-mesh, 6×6×6 k-mesh for the density and further k-points of its own for the field's response): 14 min on 16 vCPUs (Intel Xeon).", "r²SCAN DFPT Γ-point phonons, permittivity and Born charges with their ground state (12 atoms, 80 k-points, further k-points of its own for the field's response): 1.8 min on 16 vCPUs (Intel Xeon).", "Together these used 4.1 vCPU-hours."]}}